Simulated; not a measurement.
{"formula": "LaCuAs2", "space_group": "P4/nmm", "property": "orbital make-up of the electronic states", "method": {"name": "r²SCAN, with Löwdin's projections of the states", "program": "our DFT code", "known_error": "In our tests on 61 crystals, our DFT code and VASP agreed within 0.05 eV on a centre and 1 point on a share nine times in ten, but another choice of orbitals often changes a share by 10 to 60% of itself, and typically moves a centre by 0.1 eV, or by 0.3 for an early metal's d and 0.7 for a metal's p."}, "notes": ["Our DFT code projects the states on free atoms' orbitals, made orthogonal by Löwdin's method, and our own script averages over energy, so counts and shares are approximate.", "A shell's centre is the mean energy of the middle 80% of its filled states, over all its element's atoms, and its marks are the means around their 10% and 90% points. Its count includes its share of the bonds, so a formally empty shell has one too.", "Energies are from the Fermi level, and states are counted down to −12 eV, or −17 for La 5d, As 4s and As 4p. A shell may have gaps between its marks, so its centre is a mean and needn't be a level. Weight in a distant band can pull a mark far out, and the centre too.", "Densities of states are of both spins, and are converged to about 5%, except beside narrow peaks and in dips. Those at the Fermi level are averaged over about 0.1 eV, so beside a steep edge they take in its tail.", "The rest of the states lies in shells that aren't named, such as most elements' outer s, or in no orbital, as between the atoms. Most metals' empty p shells aren't projected on, so their neighbours' counts and shares take in part of that weight.", "The d shell of La is wide enough to take in part of the neighbours' states, so its weight in the filled states and at the Fermi level can be too high.", "The f shell of La is empty in the free atom, so its count is mixed in from other states, and its weight in the filled states and at the Fermi level depends much on the projection."], "values": {"filled_shells": {"La 5d": {"electrons_per_atom": 2.1, "centre_eV": null, "lower_mark_eV": null, "upper_mark_eV": -0.7}, "La 4f": {"electrons_per_atom": 0.2, "centre_eV": -1.69, "lower_mark_eV": -5.6, "upper_mark_eV": -0.3}, "Cu 3d": {"electrons_per_atom": 9.7, "centre_eV": -2.88, "lower_mark_eV": -4.0, "upper_mark_eV": -1.5}, "As 4s": {"electrons_per_atom": 1.6, "centre_eV": -10.71, "lower_mark_eV": -12.0, "upper_mark_eV": -6.5}, "As 4p": {"electrons_per_atom": 3.7, "centre_eV": -2.86, "lower_mark_eV": -5.7, "upper_mark_eV": -0.8}}, "states_at_the_fermi_level_per_eV_per_atom": 0.23, "mean_states_per_eV_per_atom_in_ranges_from_the_fermi_level": {"−1.5 to 0 eV": 0.66, "−0.3 to 0 eV": 0.24, "0 to 0.3 eV": 0.21, "0 to 1.5 eV": 0.17}, "shares_at_the_fermi_level_percent": {"As 4p": 57, "La 5d": 17, "Cu 3d": 12, "La 4f": 6, "As 4s": 4, "the rest": 3}, "states_at_the_fermi_level_per_eV_per_atom_of_its_element": {"La 5d": 0.16, "La 4f": 0.059, "Cu 3d": 0.11, "As 4s": 0.021, "As 4p": 0.26}}, "structure": {"origin_choice": 2, "cell": {"a": 4.011, "c": 10.382}, "sites": [["La", "2c", 0.25, 0.25, 0.2611], ["Cu", "2a", 0.75, 0.25, 0], ["As", "2b", 0.75, 0.25, 0.5], ["As", "2c", 0.25, 0.25, 0.8583]], "relaxed_in": "r²SCAN", "starting_structure": "a calculated one from the Open Quantum Materials Database"}, "ground_state": {"method": "r²SCAN", "program": "our DFT code", "energy_above_hull_meV_per_atom": 6, "magnetic_order": "none"}, "notes_on_the_results": {"notes": ["Part of La 5d lies far down, among the s bands, which pull its lower mark down to −9.7 eV, and can pull its centre too, which comes out at −2.97 eV, so neither is given as a value.", "Within 1.5 eV of the Fermi level the density of states, per eV and atom and averaged over about 0.1 eV, is highest (1.13) at −1.35 eV. It stays above half of that from −1.78 to −0.48 eV, which reaches beyond those 1.5 eV. Within 1.5 eV of the Fermi level it is lowest (0.13) at +0.55 eV.", "The remaining notes are on the crystal's structure and ground state.", "The crystal lies 6 meV per atom above another structure of this formula, one built by analogy in space group Fmm2."]}, "run_times": {"this_property": ["Our DFT code, r²SCAN single point with density of states (8 atoms, 324 k-points, 1,792-point k-mesh for the density of states): 15 s on 16 vCPUs (AMD EPYC)."]}}